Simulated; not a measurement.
{"formula": "NiSbS", "space_group": "Pmn2_1", "property": "band gap", "method": {"name": "HSE06, without phonons or spin–orbit coupling", "program": "dft", "known_error": "In our tests HSE06 and r²SCAN disagreed on which magnets are half-metals, as on Co₂MnSi and Co₂FeSi, and we have no test of one spin's gap against measurement."}, "notes": ["HSE06 exaggerates a metal's splitting of the spins, and can make a half-metal of one that really has no such gap, or no moments.", "The calculation keeps the crystal's symmetry, so it could miss a gap that needs orbitals or charges to order, or atoms to pair."], "caution": "Some of these results are doubtful; see the notes after them.", "structure": {"cell": {"a": 3.7, "b": 4.934, "c": 5.945}, "sites": [["Ni", "2a", 0, 0.2185, 0], ["Sb", "2a", 0, 0.4591, 0.3774], ["S", "2a", 0, 0.0453, 0.6334]], "relaxed_in": "r²SCAN", "starting_structure": "a calculated one from the Alexandria database"}, "values": {"band_gap_eV": 0.0, "gap_of_one_spin_eV": 0.88, "sizes_of_the_largest_moments_within_atomic_spheres_μB": {"Ni": 1.02}}, "measured": ["Measured on NiSbS (P213): band gap 0 eV (metallic, no gap)."], "ground_state": {"method": "r²SCAN", "program": "dft", "energy_above_hull_meV_per_atom": 7, "band_gap_eV": 0.0, "band_gap_with_spin_orbit_eV": 0.0, "magnetic_order": "ferromagnetic"}, "notes_on_the_results": {"notes": ["It is a half-metal in HSE06: the minority spin has a gap of 0.88 eV, with the Fermi level about 0.7 eV above the gap's lower edge.", "In r²SCAN it isn't a half-metal.", "HSE06's run for the gap ends with other moments than the ground state's: the net moment per formula unit goes from 0.48 to 1.00 μB.", "The remaining notes are on the crystal's structure and ground state.", "The crystal lies 7 meV per atom above another structure of this formula, a measured one (COD 9012259) in space group P2_13.", "DFT often gives a metal weak moments that the real one lacks, so this one's may not be real."]}, "run_times": {"this_property": ["HSE06 single point with band energies, 2 runs (6 atoms, 180 k-points, bands at 8 k-points, spin-polarised): 48 to 60 s each on 16 vCPUs (AMD EPYC).", "PBEsol+U single point, 6 runs (6 atoms, 24 k-points, spin-polarised): 6 to 8 s each on 4 vCPUs (AMD EPYC), summing to 40 s.", "PBEsol+U search for the lowest filling of the orbitals (6 atoms, 24 k-points, spin-polarised, light settings): 57 s on 4 vCPUs (AMD EPYC).", "Together these used 35 vCPU-minutes."]}}